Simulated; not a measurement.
{"material": "amorphous SiO₂/largely crystalline HfO₂ with an oxide layer of 50% Hg and 50% Lu", "family": "dipole layers between amorphous silica and largely crystalline hafnia", "design": {"dopant": "Lu", "codopant": "Hg", "share": 50}, "added_cations_1e14_per_cm2": {"Hg": 3.63, "Lu": 3.63}, "method": "Learned potentials made this structure. NEP89 quenched the two films, and PET-MAD relaxed them, and then, with every mass set to 25 u, melted the middle of the stack at 5000 K, held it at 3200 K for 4.5 ps, cooled it to 1400 K in 9 ps and then to 100 K, and relaxed it. r²SCAN at 500 eV (PAW, Γ point, dipole correction) then relaxed it for up to 12 steps, towards 0.12 eV/Å. Atoms tagged 0 stayed where the potentials put them, and those tagged 2 moved as one body. The undoped stacks' and crystalline oxides' values were calculated beforehand in the DFT code, with the same PAW files. A threshold shift is the vacuum step of a blank, which is the same stack with a layer of HfO₂, less this stack's.", "check_against_measurements": "This method missed its check: for six elements, differences between mean shifts were 0.32 V off, where 0.25 was allowed and predicting no change gives 0.44. That supports a large change's direction, and not its size. The other quantities are unchecked. No measured shift was compared for Hg. No measured shift was compared for Lu.", "limits": "There is no silicon channel, gate metal or fixed charge, and the layer was put at the interface by hand. The potentials have no explicit long-range electrostatics. PET-MAD's energies favour large dipoles more than r²SCAN's do, so it probably exaggerates differences between layers. The slab's free faces can set its gap. The melt's height is fixed by an assumed volume for each oxide, which the added thickness mostly repeats.", "note": "This is one small glass. Its step scatters from glass to glass by 0.6 to 1.2 V, depending on the layer, so only the mean of many is a prediction. A state's shares are as the DFT code divides it among the atoms, and another division would give other shares.", "zero_of_the_shifts": "The blank only adds HfO₂ to HfO₂, which should shift nothing, yet its vacuum step lies 0.26 ± 0.05 V from that of the stack with no layer, for an unknown cause. So the zero of these shifts is unsure by about that much, and those from the blank were mostly more negative than the measured ones.", "left_out_of_the_mean_because": "the gap was under 0.2 eV", "r2SCAN": {"vacuum_step_hafnia_less_silica_eV": -1.832, "slab_gap_eV": 0.041, "highest_filled_state_shares": {"O": 0.91, "Si": 0.02, "Hf": 0.01, "Hg": 0.06, "Lu": 0.01}, "lowest_empty_state_shares": {"O": 0.94, "Si": 0.0, "Hf": 0.03, "Hg": 0.01, "Lu": 0.01}, "threshold_shift_V": 1.084, "largest_force_left_eV_per_angstrom": 0.101, "dopants": {"Hg": {"effective_coordination_number": 1.84, "oxygen_bond_angstrom": 2.121, "share_of_its_oxygens_on_Si": 0.57, "share_of_its_oxygens_on_Hf": 0.29}, "Lu": {"effective_coordination_number": 5.11, "oxygen_bond_angstrom": 2.212, "share_of_its_oxygens_on_Si": 0.35, "share_of_its_oxygens_on_Hf": 0.65}}, "Si_O_Si_bridges": 44, "oxygens_on_one_Si": 9, "O_O_bonds": 0}, "structure_from_the_learned_potentials": {"cell_angstrom": [10.5, 10.5, 29.0], "elements": "O Si Si O Si Si O O O O O O O O Si Si O Si O O Si O Si O O O O O O O O O Si Si Si Si O Si O O O O O O O O O Si Si Si O O Si O Si Si Si O O Si O Si O O O O O O O O Si O O O O Hf O Hf Hf O O Hf O O Hf O O O O O O O O O Hf O O O O Hf Hf O Hf Hf Hf O O Hf O Hf O O Hf Hf Hf O Hf O Hf Hf O Hf O O O O O O O O O O O O Hf O O Hf O O Hf Hf O O O O Hg O Lu O O O Lu Hg Lu Hg Lu O O O Hg O", "tags": "001111010100100111101010100001111000001110011111100001000101111000001001212112212111211222221112121212211222212222211212111111122121111222211212111111111111111111", "positions_angstrom": [[3.792, 8.636, 7.732], [7.759, 6.128, 5.999], [9.583, 1.302, 9.549], [7.184, 8.596, 11.65], [0.01, 8.814, 9.073], [2.215, 9.463, 11.28], [2.529, 9.743, 5.803], [4.052, 5.081, 9.898], [0.84, 8.974, 7.606], [9.688, 7.385, 9.058], [9.82, 1.981, 8.134], [0.315, 0.647, 6.114], [1.81, 0.387, 12.064], [5.934, 2.507, 5.708], [5.158, 8.145, 8.473], [5.334, 9.822, 13.934], [8.073, 3.652, 12.178], [3.226, 0.931, 9.155], [6.612, 10.464, 14.697], [5.305, 6.587, 8.091], [1.663, 1.849, 11.328], [7.894, 6.068, 7.61], [4.826, 5.057, 11.319], [7.062, 10.428, 5.663], [6.235, 3.026, 9.878], [6.581, 5.103, 5.551], [7.075, 1.338, 7.861], [5.059, 8.904, 5.425], [7.426, 7.683, 5.59], [5.219, 8.437, 10.048], [0.992, 8.823, 10.37], [6.351, 0.301, 10.148], [7.578, 3.784, 10.601], [0.003, 4.905, 6.138], [1.467, 10.311, 6.888], [2.9, 5.617, 5.932], [6.392, 8.9, 7.73], [5.436, 4.038, 6.016], [4.188, 3.85, 12.191], [4.608, 6.425, 12.139], [8.341, 2.058, 10.227], [0.161, 3.307, 5.984], [8.515, 2.015, 5.812], [6.462, 5.097, 11.162], [2.641, 8.416, 12.399], [0.26, 1.718, 10.575], [2.805, 2.098, 10.206], [3.143, 1.086, 15.157], [6.123, 1.562, 9.152], [7.073, 1.446, 6.242], [10.377, 5.223, 7.737], [4.625, 1.343, 8.44], [3.629, 8.592, 6.096], [8.61, 4.811, 9.722], [6.535, 8.962, 6.092], [9.963, 1.967, 6.514], [4.356, 5.309, 8.356], [1.663, 3.088, 12.37], [9.2, 5.596, 5.417], [2.972, 3.616, 13.237], [3.202, 10.079, 10.081], [5.985, 9.509, 11.039], [9.564, 10.16, 9.319], [1.372, 5.433, 5.464], [4.016, 4.548, 5.345], [2.956, 5.472, 7.557], [5.168, 4.098, 7.631], [2.117, 0.875, 7.961], [1.26, 7.039, 15.915], [3.246, 7.139, 5.524], [9.157, 5.873, 8.59], [1.603, 0.769, 15.594], [4.258, 7.385, 23.655], [8.562, 7.468, 13.67], [0.76, 10.199, 23.61], [4.204, 8.037, 18.26], [5.578, 6.562, 18.557], [0.76, 3.579, 22.12], [4.26, 8.831, 22.133], [9.472, 3.605, 17.966], [6.012, 4.994, 21.639], [2.461, 4.662, 19.314], [2.323, 2.457, 18.536], [5.436, 8.203, 14.006], [4.259, 3.578, 22.122], [4.208, 1.043, 19.539], [0.974, 3.521, 15.849], [6.012, 10.244, 21.649], [0.759, 4.944, 23.595], [7.758, 10.198, 23.61], [7.762, 4.946, 23.595], [2.51, 4.993, 21.639], [7.81, 3.721, 20.057], [1.103, 5.343, 17.951], [2.284, 0.249, 19.424], [7.757, 2.141, 23.651], [8.807, 9.334, 17.703], [7.757, 7.385, 23.654], [5.662, 5.535, 14.517], [6.009, 6.241, 23.225], [5.584, 5.692, 16.452], [4.258, 2.139, 23.653], [0.76, 8.832, 22.136], [0.216, 2.313, 17.272], [4.442, 2.523, 18.031], [2.51, 2.464, 21.838], [9.51, 7.718, 21.844], [7.76, 8.832, 22.134], [9.508, 10.244, 21.654], [6.229, 4.831, 19.531], [6.009, 7.718, 21.842], [2.509, 10.245, 21.651], [9.509, 6.239, 23.225], [9.508, 0.997, 23.234], [2.509, 6.24, 23.225], [4.343, 3.885, 19.914], [9.471, 4.944, 19.382], [0.76, 2.141, 23.65], [9.347, 10.186, 19.496], [6.009, 0.993, 23.232], [9.29, 1.31, 16.302], [6.024, 10.497, 19.505], [7.288, 6.696, 16.579], [4.426, 9.004, 20.03], [0.717, 4.043, 20.106], [7.692, 8.89, 20.054], [6.111, 1.318, 17.89], [9.509, 2.466, 21.84], [4.264, 10.197, 23.607], [7.745, 6.128, 19.687], [4.261, 4.944, 23.596], [5.996, 4.028, 17.674], [9.646, 6.875, 18.523], [0.39, 0.872, 18.82], [7.675, 7.623, 18.308], [9.51, 4.993, 21.638], [6.008, 2.465, 21.839], [7.758, 3.58, 22.121], [2.51, 7.719, 21.843], [0.753, 9.091, 19.978], [2.038, 5.081, 16.156], [2.509, 0.995, 23.233], [6.054, 9.147, 17.898], [0.76, 7.385, 23.654], [2.591, 9.37, 18.018], [3.544, 4.444, 17.298], [8.711, 1.779, 12.656], [5.228, 10.168, 12.326], [1.07, 7.628, 18.18], [3.986, 7.011, 16.324], [7.865, 0.898, 19.62], [3.332, 2.336, 14.132], [3.598, 7.144, 13.855], [10.444, 0.534, 14.364], [6.68, 6.633, 13.015], [10.051, 7.165, 14.9], [7.442, 0.295, 16.645], [2.842, 6.732, 19.106], [2.688, 5.005, 14.08], [3.888, 10.254, 14.566], [8.597, 9.588, 12.983], [3.939, 1.542, 16.449]]}, "structure_after_r2SCAN": {"cell_angstrom": [10.5, 10.5, 29.0], "elements": "O Si Si O Si Si O O O O O O O O Si Si O Si O O Si O Si O O O O O O O O O Si Si Si Si O Si O O O O O O O O O Si Si Si O O Si O Si Si Si O O Si O Si O O O O O O O O Si O O O O Hf O Hf Hf O O Hf O O Hf O O O O O O O O O Hf O O O O Hf Hf O Hf Hf Hf O O Hf O Hf O O Hf Hf Hf O Hf O Hf Hf O Hf O O O O O O O O O O O O Hf O O Hf O O Hf Hf O O O O Hg O Lu O O O Lu Hg Lu Hg Lu O O O Hg O", "tags": "001111010100100111101010100001111000001110011111100001000101111000001001212112212111211222221112121212211222212222211212111111122121111222211212111111111111111111", "positions_angstrom": [[3.792, 8.636, 7.732], [7.759, 6.128, 5.999], [9.608, 1.293, 9.537], [7.3, 8.574, 11.518], [0.007, 8.804, 9.055], [2.232, 9.45, 11.221], [2.529, 9.743, 5.803], [4.065, 5.062, 9.898], [0.84, 8.974, 7.606], [9.679, 7.386, 9.073], [9.82, 1.981, 8.134], [0.315, 0.647, 6.114], [1.848, 0.366, 12.04], [5.934, 2.507, 5.708], [5.158, 8.145, 8.473], [5.489, 9.703, 13.847], [8.076, 3.583, 12.16], [3.23, 0.926, 9.132], [6.754, 10.374, 14.596], [5.305, 6.587, 8.091], [1.69, 1.831, 11.302], [7.894, 6.068, 7.61], [4.896, 4.985, 11.275], [7.062, 10.428, 5.663], [6.266, 3.004, 9.856], [6.581, 5.103, 5.551], [7.075, 1.338, 7.861], [5.059, 8.904, 5.425], [7.426, 7.683, 5.59], [5.23, 8.421, 10.05], [0.984, 8.823, 10.361], [6.396, 0.297, 10.108], [7.626, 3.74, 10.552], [0.003, 4.905, 6.138], [1.467, 10.311, 6.888], [2.9, 5.617, 5.932], [6.392, 8.9, 7.73], [5.436, 4.038, 6.016], [4.351, 3.698, 12.092], [4.681, 6.322, 12.146], [8.38, 2.078, 10.223], [0.161, 3.307, 5.984], [8.515, 2.015, 5.812], [6.532, 5.064, 11.099], [2.663, 8.404, 12.339], [0.268, 1.703, 10.593], [2.812, 2.094, 10.179], [3.309, 0.94, 15.025], [6.113, 1.552, 9.125], [7.073, 1.446, 6.242], [10.377, 5.223, 7.737], [4.625, 1.343, 8.44], [3.629, 8.592, 6.096], [8.655, 4.787, 9.721], [6.535, 8.962, 6.092], [9.963, 1.967, 6.514], [4.356, 5.309, 8.356], [1.768, 3.031, 12.382], [9.2, 5.596, 5.417], [3.152, 3.492, 13.146], [3.22, 10.071, 10.052], [6.068, 9.484, 10.966], [9.568, 10.157, 9.324], [1.372, 5.433, 5.464], [4.016, 4.548, 5.345], [2.956, 5.472, 7.557], [5.168, 4.098, 7.631], [2.117, 0.875, 7.961], [1.538, 6.927, 15.58], [3.246, 7.139, 5.524], [9.157, 5.873, 8.59], [1.753, 0.699, 15.448], [4.459, 7.216, 23.379], [8.796, 7.354, 13.382], [0.962, 10.03, 23.334], [4.424, 7.872, 17.947], [5.813, 6.436, 18.304], [0.961, 3.41, 21.844], [4.462, 8.662, 21.857], [9.743, 3.448, 17.683], [6.213, 4.825, 21.362], [2.665, 4.542, 19.097], [2.515, 2.352, 18.279], [5.584, 8.086, 13.9], [4.46, 3.409, 21.846], [4.404, 0.905, 19.289], [1.223, 3.4, 15.608], [6.213, 10.075, 21.372], [0.96, 4.775, 23.319], [7.959, 10.029, 23.333], [7.963, 4.776, 23.319], [2.711, 4.824, 21.363], [8.011, 3.574, 19.757], [1.304, 5.222, 17.719], [2.527, 0.059, 19.173], [7.958, 1.972, 23.375], [9.116, 9.143, 17.449], [7.958, 7.216, 23.377], [6.068, 5.261, 14.329], [6.21, 6.072, 22.949], [5.826, 5.499, 16.208], [4.459, 1.97, 23.377], [0.961, 8.663, 21.859], [0.526, 2.159, 17.015], [4.634, 2.435, 17.835], [2.712, 2.295, 21.562], [9.711, 7.549, 21.567], [7.961, 8.663, 21.858], [9.71, 10.075, 21.377], [6.437, 4.732, 19.299], [6.21, 7.548, 21.566], [2.71, 10.076, 21.374], [9.71, 6.07, 22.949], [9.709, 0.828, 22.958], [2.71, 6.071, 22.949], [4.546, 3.738, 19.652], [9.688, 4.779, 19.118], [0.961, 1.972, 23.374], [9.647, 10.008, 19.227], [6.21, 0.824, 22.956], [9.533, 1.175, 16.093], [6.165, 10.296, 19.264], [7.521, 6.53, 16.343], [4.601, 8.855, 19.734], [0.918, 3.864, 19.823], [7.895, 8.785, 19.767], [6.332, 1.209, 17.673], [9.71, 2.296, 21.563], [4.465, 10.028, 23.331], [7.974, 6.005, 19.476], [4.462, 4.775, 23.319], [6.215, 3.871, 17.458], [9.854, 6.695, 18.237], [0.63, 0.721, 18.598], [7.926, 7.458, 18.039], [9.712, 4.824, 21.361], [6.209, 2.296, 21.563], [7.959, 3.411, 21.844], [2.711, 7.55, 21.567], [0.939, 8.899, 19.676], [2.268, 4.95, 15.94], [2.711, 0.826, 22.957], [6.275, 9.02, 17.623], [0.961, 7.216, 23.378], [2.799, 9.21, 17.737], [3.773, 4.301, 17.074], [8.661, 1.693, 12.644], [5.337, 10.112, 12.277], [1.269, 7.476, 17.885], [4.209, 6.828, 16.078], [8.029, 0.686, 19.189], [3.554, 2.212, 14.047], [3.625, 7.164, 13.764], [10.629, 0.332, 14.146], [6.831, 6.559, 12.846], [10.327, 7.032, 14.547], [7.712, 0.135, 16.477], [3.059, 6.592, 18.812], [2.928, 4.909, 13.949], [4.014, 10.077, 14.474], [8.778, 9.494, 12.776], [4.117, 1.298, 16.354]]}, "run_times": ["melt and quench of 2 cells with the learned potential PET-MAD, 64 runs (162 atoms): 2,402 to 5,779 s each on 4 vCPUs (AMD EPYC, Intel Xeon).", "r²SCAN relaxation, 122 runs (162 atoms): 155 to 1,559 s each on 16 vCPUs (AMD EPYC, Intel Xeon).", "HSE06 single point, 3 runs (162 atoms): 502 to 911 s each on 16 vCPUs (AMD EPYC, Intel Xeon)."]}